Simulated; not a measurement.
{"formula": "C9H9N3O2", "space_group": "P-1", "property": "refractive index and optical absorption", "method": {"name": "r²SCAN+rVV10 by independent particles, moved to HSE06's gap, without excitons, local fields, phonons or spin–orbit coupling", "program": "dft", "known_error": "In our tests on three crystals of molecules or rare-gas atoms the refractive index was 6 to 9% too high, partly because their relaxed cells are denser than the measured ones."}, "notes": ["Local fields, which are strong in a molecule or a molecular ion, would lower the index most along its bonds, and can halve the birefringence, though they hardly changed a carbonate's.", "The onsets rest on HSE06's gap, which is too narrow in such crystals, and leave out excitons, which lower a real edge and so take back much of that error, or reverse it. In our two tests, that gap lay 0.3 and 0.4 eV above the measured edge of absorption.", "Coordinates of k are in the reciprocal axes of the conventional cell."], "caution": "Some of these results are doubtful; see the notes after them.", "structure": {"cell": {"a": 6.419, "b": 6.853, "c": 10.578, "alpha": 76.56, "beta": 75.38, "gamma": 66.4}, "sites": [["C", "2i", 0.0055, 0.2686, 0.2724], ["C", "2i", 0.0429, 0.761, 0.3306], ["C", "2i", 0.0523, 0.7349, 0.591], ["C", "2i", 0.1418, 0.6925, 0.8249], ["C", "2i", 0.1582, 0.2276, 0.4497], ["C", "2i", 0.1641, 0.2133, 0.5829], ["C", "2i", 0.2534, 0.7257, 0.3684], ["C", "2i", 0.2577, 0.7143, 0.4988], ["C", "2i", 0.375, 0.2261, 0.1112], ["H", "2i", 0.0619, 0.8026, 0.898], ["H", "2i", 0.3045, 0.71, 0.7726], ["H", "2i", 0.1803, 0.529, 0.8794], ["H", "2i", 0.3213, 0.1779, 0.6181], ["H", "2i", 0.2931, 0.1881, 0.0467], ["H", "2i", 0.4063, 0.7097, 0.2931], ["H", "2i", 0.4145, 0.6907, 0.5311], ["H", "2i", 0.3928, 0.3819, 0.0719], ["H", "2i", 0.4551, 0.8969, 0.8817], ["O", "2i", 0.1338, 0.2077, 0.8425], ["O", "2i", 0.2235, 0.7674, 0.1126], ["N", "2i", 0.044, 0.774, 0.1919], ["N", "2i", 0.2344, 0.2338, 0.2422], ["N", "2i", 0.3342, 0.2079, 0.3456]], "relaxed_in": "r²SCAN+rVV10", "starting_structure": "a measured one from the Crystallography Open Database"}, "values": {"refractive_index_at_long_wavelengths": 1.93, "electronic_permittivity": 3.73, "refractive_index_at_589_nm": 2.12, "refractive_index_at_589_nm_by_polarisation": {"nearly perpendicular to the ac plane": 1.57, "at 20° from a": 2.09, "at 33° from c": 2.57}, "birefringence_at_long_wavelengths": 0.693, "birefringence_at_589_nm": 1.001, "abbe_number": null, "onset_of_direct_absorption_at_1_per_μm_eV": 2.35, "onset_above_band_gap_eV": 0.05, "onset_of_direct_absorption_at_10_per_μm_eV": 2.63, "direct_absorption_at_589_nm_per_μm": 0, "efficiency_of_an_ideal_solar_cell_0.5_μm_thick_by_direct_absorption_percent": 13.3}, "ground_state": {"method": "r²SCAN+rVV10", "program": "dft", "energy_above_hull_meV_per_atom": 352, "magnetic_order": "none"}, "notes_on_the_results": {"notes": ["Every transition is moved up by 0.70 eV, which makes the least direct gap 2.33 eV, as in HSE06. The band gap in HSE06 is 2.30 eV, and without phonons nothing is absorbed between the two.", "The transition across r²SCAN+rVV10's least direct gap, at a point near k = (0.06, −0.2, 0.47), is weak: its Kane energy 2|p|²/m is 0.03 eV, as a mean over polarisations. The first transition at that point whose mean Kane energy is 1 eV or more lies 1.39 eV higher.", "Some polarisation reaches 1 per μm at 2.33 eV, but from 3.19 to 3.52 eV none does, and only at 3.88 eV do they all. The first polarisation lies at 37° from a and the last at 33° from b, 60° apart. In between, the strongest absorption falls back to 0.00 per μm, at 3.38 eV.", "Up to 9 eV, the mean ε₂, smoothed by 0.1 eV, has 5 peaks, of which the lowest in energy and the most prominent are 2.4 at 2.8 eV, 5.7 at 4.0 eV, 3.6 at 5.3 eV and 1.6 at 7.5 eV.", "The mean index rises by 0.2971 from 656 to 486 nm, for an Abbe number of 3.8, which doesn't count, since the crystal absorbs at or near those wavelengths.", "Sunlight (AM1.5G) offers 9.0 mA/cm² above the band gap of 2.30 eV, of which a film 500 nm thick on a mirror, with no reflection at its front, absorbs 7.2. With only the radiative loss of a perfect absorber with that gap, a film's efficiency would be 13.3%.", "A weaker band lies below the main absorption, and the onset at 1 per μm may be either's.", "The remaining notes are on the crystal's structure and ground state.", "Its volume ends 8% smaller than in the measured structure from which it began. The calculation leaves out thermal and zero-point expansion.", "In our tests on crystals of molecules, so narrow a gap in r²SCAN+rVV10 was typically 25 to 40% narrower than HSE06's, which may itself be too narrow."]}, "run_times": {"this_property": ["HSE06 single point with band energies (46 atoms, 24 k-points, bands at 7 k-points): 24 s on 16 vCPUs (AMD EPYC).", "r²SCAN+rVV10 single point with independent-particle optics (46 atoms, 60 k-points, 176 bands, k·p interpolation between the k-points): 54 s on 16 vCPUs (AMD EPYC).", "r²SCAN+rVV10 single point with independent-particle optics (46 atoms, 60 k-points, 1 k-point for the optics, 59 empty bands): 25 s on 16 vCPUs (AMD EPYC).", "Together these used 27 vCPU-minutes."]}}